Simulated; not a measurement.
{"formula": "AlSb", "space_group": "F-43m", "property": "Seebeck coefficient against doping and temperature", "of": {"carriers": "electrons"}, "method": {"name": "Boltzmann equation at a constant relaxation time, on r²SCAN's bands with spin–orbit coupling and without rVV10", "program": "The DFT code and BoltzTraP2 26.3.1", "known_error": "In our only tests with gaps over 1 eV in r²SCAN, on three oxides and TiCoSb, whose gaps reach 2.2 eV, it fell short of all 14 measured coefficients, typically by a third."}, "notes": ["Each mass is that of one parabolic band with as many electrons and the same conductivity or Seebeck coefficient.", "While one sign of carrier conducts, the coefficient depends on how the relaxation time changes with energy, and not on its length. The second set of values has scattering in proportion to the density of states, which in doped crystals missed measurements by more, nearly always falling short, and sometimes had the wrong sign.", "Doping only moves the Fermi level in the static crystal's bands, which is crude at 10²¹ per cm³. Phonon drag and polarons are left out, and whether the crystal can be so doped or so heated isn't calculated.", "The remaining notes are on the crystal's structure and ground state.", "The gap in r²SCAN+rVV10 is typically 20 to 30% too narrow, by our tests.", "With spin–orbit coupling a gap in r²SCAN+rVV10 is usually too narrow, so it needn't be nearer the real one than the gap without."], "values": {"net_doping_per_cm3": [1e+18, 1e+19, 1e+20, 1e+21], "seebeck_coefficient_microvolt_per_K": {"300 K": [-524, -327, -143, -55], "600 K": [-619, -421, -232, -102], "900 K": [-686, -490, -298, -143]}, "seebeck_coefficient_with_scattering_by_density_of_states_microvolt_per_K": {"300 K": [-488, -291, -111, -22], "600 K": [-568, -370, -179, -52], "900 K": [-617, -423, -230, -83]}, "conductivity_over_relaxation_time_1e18_per_ohm_m_s": {"300 K": [0.079, 0.79, 7.5, 68], "600 K": [0.073, 0.73, 7.2, 70], "900 K": [0.072, 0.72, 7.1, 71]}, "undoped_seebeck_coefficient_microvolt_per_K": {"600 K": -110, "900 K": -119}, "undoped_seebeck_coefficient_with_scattering_by_density_of_states_microvolt_per_K": {"600 K": 473, "900 K": 286}, "undoped_conductivity_over_relaxation_time_1e18_per_ohm_m_s": {"600 K": 3.8e-05, "900 K": 0.0045}, "undoped_carriers_of_each_sign_per_cm3": {"600 K": 270000000000000.0, "900 K": 3.4e+16}, "fermi_level_above_the_conduction_band_bottom_eV": {"300 K": [-0.1, -0.03, 0.04, 0.25], "600 K": [-0.25, -0.12, 0.01, 0.24], "900 K": [-0.42, -0.24, -0.05, 0.22]}, "conductivity_mass_in_electron_masses": {"300 K": [0.36, 0.36, 0.37, 0.41], "600 K": [0.38, 0.38, 0.39, 0.4], "900 K": [0.39, 0.39, 0.4, 0.4]}, "seebeck_mass_in_electron_masses": {"300 K": [1.3, 1.3, 1.2, 1.8], "600 K": [1.3, 1.3, 1.4, 1.9], "900 K": [1.5, 1.5, 1.5, 1.9]}, "highest_power_factor_over_relaxation_time_1e10_W_per_m_K2_s": {"300 K": 20, "600 K": 74, "900 K": 150}, "doping_at_that_power_factor_per_cm3": {"300 K": 1e+21, "600 K": 1e+21, "900 K": 1e+21}, "seebeck_coefficient_at_that_power_factor_microvolt_per_K": {"300 K": -55, "600 K": -102, "900 K": -143}, "with_a_coefficient_of_at_least_100_microvolt_per_K": {"highest_power_factor_over_relaxation_time_1e10_W_per_m_K2_s": {"300 K": 15}, "doping_at_that_power_factor_per_cm3": {"300 K": 9e+19}, "seebeck_coefficient_at_that_power_factor_microvolt_per_K": {"300 K": -149}}, "gap_of_these_bands_eV": 1.28}, "structure": {"cell": {"a": 6.159}, "sites": [["Al", "4a", 0, 0, 0], ["Sb", "4c", 0.25, 0.25, 0.25]], "relaxed_in": "r²SCAN+rVV10", "starting_structure": "a measured one from the Crystallography Open Database"}, "ground_state": {"method": "r²SCAN+rVV10", "program": "dft", "energy_above_hull_meV_per_atom": 0, "magnetic_order": "none"}, "notes_on_the_results": {"notes": ["The bands have a gap of 1.28 eV, against a gap of 1.49 eV without spin–orbit coupling.", "Within 0.3 eV of their bottom, the conduction bands have minima at a point near k = (0.88, 0, 0) (6 valleys), at L (4 valleys, 0.23 eV higher) and at X (3 valleys, 0.24 eV higher). Here k is in the reciprocal axes of the conventional cell. Valleys with a barrier of under 15 meV between them count as one. Where two bands cross, the interpolation can make the crossing look like a valley.", "The sums count the calculated bands' states within 1.2 eV of the band edges, with BoltzTraP2's limit on the Fermi function's argument (fd._FD_XMAX) set to 60. For the second set, our script finds the mean squared velocity at each energy in bins of 0.005 meV, on up to eight randomly shifted k-meshes.", "BoltzTraP2 interpolated the bands from 243 k-points that symmetry leaves distinct, and misses further points near the edges by about 1 meV. As a check, the sums were repeated with those further points in the interpolation, with other random shifts. That changes the given tables of Seebeck coefficients and conductivities by 1% or less, with a coefficient's size taken as at least 86 μV/K and at most 500.", "The undoped values hang on the gap, and the coefficient above all on the assumption that electrons and holes have the same relaxation time. At 600 and 900 K the two sets disagree even in its sign, so the bands alone don't settle it. At 600 and 900 K they hold only for a perfect crystal, since a real one's defects can outnumber so few carriers. At 300 K so few carriers cross the gap that they aren't given.", "The highest power factor is sought among the dopings of 10¹⁷ to 10²¹ per cm³ that give the coefficient the carriers' own sign, and leave the Fermi level within 0.5 eV of the gap. At 300, 600 and 900 K it is still rising at one of those limits. At 300 K its coefficient is under 100 μV/K in size, so the carriers' own conduction of heat would leave a poor thermoelectric."]}, "run_times": {"this_property": ["r²SCAN single point, 2 runs (2 atoms): 1 s (6×6×6 k-mesh) and 1 s (9×9×9 k-mesh) on 4 vCPUs (Intel Xeon).", "r²SCAN single point with band energies, 2 runs (2 atoms, 6×6×6 k-mesh): 2 s (bands at 46 k-points) and 2 s (bands at 19 k-points) on 4 vCPUs (Intel Xeon).", "r²SCAN+SOC single point with band energies, 4 runs (2 atoms, 6×6×6 k-mesh): from 3 s (bands at 10 k-points) to 10 s (bands at 127 k-points) on 4 vCPUs (Intel Xeon), summing to 29 s.", "BoltzTraP2, band interpolation and Boltzmann transport, 2 runs (2 atoms, 10 bands): 40 s (243 irreducible k-points) and 46 s (283 irreducible k-points) on 4 vCPUs (AMD EPYC).", "BoltzTraP2, band interpolation and search for valleys (2 atoms, 10 bands, 243 irreducible k-points): 42 s on 4 vCPUs (AMD EPYC).", "Together these used 11 vCPU-minutes."]}}